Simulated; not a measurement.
{"formula": "Rb3AuS2", "space_group": "R-3c", "property": "Mössbauer parameters", "of": {"nucleus": "197Au"}, "method": {"name": "r²SCAN+rVV10", "program": "dft", "known_error": "Those of linear gold(I) were 11 to 38% too small, and those of square-planar gold(III) up to 1.9 mm/s off, most of all where the measured one is near zero."}, "notes": ["Spin–orbit coupling is left out, which can move the gradients at and beside Au. In our tests it moved some heavy elements' by next to nothing, and Bi's in Bi₂Se₃ by over half.", "The line was fitted to shifts from −1.47 to +2.45 mm/s, so one outside that range may be further off.", "The remaining notes are on the crystal's structure and ground state.", "The gap in r²SCAN+rVV10 is typically 20 to 30% too narrow, by our tests."], "values": {"sites": {"Au": {"isomer_shift_mm_per_s": null, "quadrupole_splitting_mm_per_s": -6.45, "Vzz_1e21_V_per_m2": -60.8, "asymmetry": 0, "Vzz_axis": "along c (towards a neighbouring S)"}}}, "structure": {"cell": {"a": 8.958, "c": 17.973}, "sites": [["Rb", "18e", 0.2836, 0, 0.25], ["Au", "6b", 0, 0, 0], ["S", "12c", 0, 0, 0.1288]], "relaxed_in": "r²SCAN+rVV10", "starting_structure": "a calculated one from the Open Quantum Materials Database"}, "ground_state": {"method": "r²SCAN+rVV10", "program": "dft", "energy_above_hull_meV_per_atom": 0, "magnetic_order": "none"}, "notes_on_the_results": {"notes": ["The parameters are for atoms at rest. Velocities are for the γ ray of 77.3 keV. The splitting has the sign of eQVzz, for the ground level's tabulated quadrupole moment Q of +547 mb (Stone, IAEA, INDC(NDS)-0833, 2021).", "At Au the isomer shift comes out as +3.98 mm/s.", "By Löwdin's projections in the DFT code, Au's d orbitals hold 9.69 electrons, and dxy + dx²−y² − (dxz + dyz)/2 − dz² is +0.27, with z along the axis of Vzz. These counts move charge from anions to cations, so they compare only between sites with like neighbours, and to about 0.03 electron. A positive imbalance makes Vzz more positive, but uneven p orbitals, which aren't counted, often outweigh it.", "The isomer shift is against a source in Pt, from the density at the nucleus by a straight line that is fitted to the measured shifts of 12 sites. It misses those by nearly a fifth of their range, so the shift isn't given as a value."]}, "run_times": {"this_property": ["r²SCAN+rVV10 single point with electric field gradients (12 atoms, 5×5×5 k-mesh): 20 s on 4 vCPUs (Intel Xeon).", "r²SCAN+rVV10 single point (12 atoms, 5×5×5 k-mesh): 31 s on 4 vCPUs (Intel Xeon).", "Together these used 3.4 vCPU-minutes."]}}